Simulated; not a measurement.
{"step": "AlH(CH3)2* → AlH(CH3)* + CH3*", "covered_by": "(EtCp)*, 4 in the cell, or 2.5 a nm²", "abbreviations": {"EtCp": "ethylcyclopentadienyl, C7H9"}, "face": "RuAl(100)", "about": "Part of a network of reactions for the thermal atomic layer deposition of RuAl on itself. The slab was cut from the crystal at rev-vdW-DF2's lattice (a = 2.993 Å), and is 8.8 Å thick, with its lowest 57% of atoms held and Al outermost. In rev-vdW-DF2 it had the lowest surface energy of 8 endings of 5 low-index faces that aren't polar, each in its smallest cell, at chemical potentials midway between those of the film's equilibria with its two neighbouring solids. In rev-vdW-DF2's tests of this slab with Cl, CO and an adatom, a finer k-mesh than the energies' moved an energy of adsorption by up to 0.02 eV (0.9%), a wider cell (where the site was the same) by 0.02 eV (0.9%), and more held layers by 0.02 eV (1.2%), where the percentages are of those energies' mean size.", "method": "Plane-wave PAW DFT in our DFT code. rev-vdW-DF2 made the structures and vibrations, from starts that learned potentials proposed, and r²SCAN+rVV10, optB88-vdW and RPBE are single points on those structures. optB88-vdW is close kin to rev-vdW-DF2, so their agreement shows little. RPBE has no dispersion, so it binds large fragments too weakly, to the slab and to each other. A star marks what is adsorbed. Energies are electronic, with no zero-point energy unless they say so. PET-MAD ran with D3 dispersion. The slab is Al72Ru54, with its lowest 72 atoms held, in a cell of 1.61 nm² by 30 Å, with a dipole correction. Its k-mesh is 2×2 shifted for structures and 3×3 for energies, which are extrapolated from a Gaussian smearing of 0.2 eV. Each energy had a search for lower electronic states. rev-vdW-DF2's also tested for a magnet, and the other methods have spin only where it found one. In a bond or a structure the slab's atoms are marked (s) and the layer's (l), and z is from the slab's highest atom under the layer alone. Atoms count as bonded within 1.22 times the sum of their covalent radii plus 0.1 Å, and hollows of different stacking aren't told apart. Wavenumbers are with the slab held still, so by the reduced mass the stretch of a bond to one of its atoms is too low, by up to about half where that atom is much the lighter. The layer is held still too, so the stretch of a heavy atom's bond to one of its light atoms can be several times too low. The layer's copies are spectators, and whatever the equation names is added to them. Every structure has that same count, which stay whole on the slab but are arranged anew, and its energy is taken against the layer alone, as its own search arranged it, which needn't be the lowest way. What is added can squeeze the spectators into the rest of a small cell, which can cost more than on a wide face at this coverage. Only a metal atom that is added, bare or in a complex, may bond to spectators, and not if one of its ligands is their like. Any other bond to one counts as another species, and so as another step. Whether such a layer would form, or last at a process's temperature, isn't tested here. Each reactant and product is at its lowest found, in a cell of its own with the whole layer. But AlH(CH3)2* was sought by landing the free molecule, so a lower form may lie behind a barrier. A path may pass through such a form, and the values still count from the given one.", "the_layer_alone_in_rev-vdW-DF2": {"copies_by_their_bonds": {"C to 1 Al": 4}}, "search": "The learned potential PET-MAD began 18 scans and 40 guesses with the bonds half made, tried tops in 96 further arrangements of the spectators, and refined the lowest. DFT tried 2 of its lowest paths, and a lower one may exist. Moves between sites, of the spectators too, are taken to be faster than the step.", "known_errors": ["Against 15 barriers of small molecules on Ru, Rh, Ir and NiAl, derived from measurements (three are those of functionals that match molecular beams, one of them RPBE), the mean absolute error was 0.41 eV (46% of the mean size) in rev-vdW-DF2, 0.50 (55%) in r²SCAN+rVV10, 0.35 (39%) in optB88-vdW and 0.16 (18%) in RPBE. On average rev-vdW-DF2 put the 7 from the gas 0.56 eV (77%) too low, the 5 splittings on the surface 0.29 eV (31%) too low and the 3 recombinations 0.28 eV (22%) too high. In rev-vdW-DF2, 29 differences between them of over 0.2 eV (0.87 on average) were 58% off, and 86% had the right sign. So rev-vdW-DF2 missed our pass mark (0.2 eV and 25%, with differences under 50% off and 85% right in sign). RPBE met it. Trends between faces are barely tested. No measured case had a halogen, a precursor or a large ligand, or was on Mo or a silicide.", "In all 26 whole reactions that were checked against tabulated enthalpies (of metal halides, carbonyls and RuO₄), all four methods put the way from the gaseous precursor to the film too far uphill, by a mean 1.6 to 1.9 eV a molecule (47% to 57% of the mean size). Their spread doesn't show this error, and how it's shared among the steps is unknown.", "That check is of clean faces. Among spectators only two values were checked, water's binding among O on Ru and CO's barrier to burning among O on Rh (with 0.44 of a layer, against the measured 0.5), and the mean absolute error was 0.18 eV (20% of the mean size) in rev-vdW-DF2, 0.33 (37%) in r²SCAN+rVV10, 0.18 (21%) in optB88-vdW and 0.27 (30%) in RPBE. These are too few for a pass.", "A lower arrangement may exist. A fragment that is no step's reactant has seldom had such a start.", "Of 161 random states and tops on covered faces, a search twice as long from another seed found one lower by over 0.1 eV for 29 (18%), by 1.12 eV at most, and only a higher one for 25. It found one for 1 of the 2 that had none.", "In 14 random cases with no spin in the narrower cells, VASP's r²SCAN+rVV10 gave the saddles' heights over their two ends within 0.008 eV of this program's on average (1.0% of their mean size), and 0.04 eV at worst."], "outcome": "The top is a saddle that was converged on DFT's forces, with a negative curvature along its mode. DFT relaxations from its two sides gave the structures before and after it. Those could stop at 0.05 eV/Å, so either may be a shelf and no true minimum.", "top_above_the_reactants_eV": {"covered": {"r²SCAN+rVV10": 2.1, "optB88-vdW": 1.49, "RPBE": 1.89}, "clean": {"rev-vdW-DF2": 0.67, "r²SCAN+rVV10": 0.81, "optB88-vdW": 0.65, "RPBE": 0.69}}, "top_above_the_free_molecule_eV": {"covered": {"r²SCAN+rVV10": 0.55, "optB88-vdW": 0.24, "RPBE": 2.09, "signs": "agree"}, "clean": {"rev-vdW-DF2": -1.32, "r²SCAN+rVV10": -1.43, "optB88-vdW": -1.32, "RPBE": -0.59}}, "top_above_the_products_eV": {"covered": {"r²SCAN+rVV10": 1.48, "optB88-vdW": 1.28, "RPBE": 1.26}, "clean": {"rev-vdW-DF2": 0.17, "r²SCAN+rVV10": 0.09, "optB88-vdW": 0.21, "RPBE": 0.34}}, "reaction_energy_eV": {"covered": {"rev-vdW-DF2": 0.23, "r²SCAN+rVV10": 0.61, "optB88-vdW": 0.21, "RPBE": 0.63, "range": "0.42 eV, 100% of their mean size (0.40 eV without RPBE)", "signs": "agree"}, "clean": {"rev-vdW-DF2": 0.5, "r²SCAN+rVV10": 0.72, "optB88-vdW": 0.45, "RPBE": 0.34}}, "rise_of_the_top_from_the_clean_face_eV": {"r²SCAN+rVV10": 1.97, "optB88-vdW": 1.56, "RPBE": 2.68, "signs": "agree"}, "entrance": {"about": "A rough estimate of what it costs to get through the layer. PET-MAD pressed the molecule through the layer onto the slab and lifted it off in several ways, and DFT relaxed only the highest point of the lowest one or two, with the height of its centre held and springs that keep its bonds from stretching far, which can raise it. A point whose layer then moved by over 0.8 Å is passed over, so the easiest way in may be lower. It lay 5.6 Å from the slab. That is no saddle, it includes any rearranging of the layer, and the factor has no entropy. The layer moved by up to 0.5 Å in that relaxation, so a point further in may lie higher.", "above_the_free_molecule_eV": {"r²SCAN+rVV10": 0.72, "optB88-vdW": 0.25, "RPBE": 0.9, "signs": "agree"}, "°C": [200, 300, 400], "log10_Boltzmann_factor": {"rev-vdW-DF2": [-3.6, -3.0, -2.5], "r²SCAN+rVV10": [-7.6, -6.3, -5.4], "optB88-vdW": [-2.6, -2.2, -1.8], "RPBE": [-9.5, -7.9, -6.7], "range": [6.9, 5.7, 4.9], "range_without_RPBE": [5.0, 4.1, 3.6]}}, "rates": {"about": "By transition-state theory, at kT/h over the highest in free energy of the top and the two sides, with no tunnelling, diffusion or count of equivalent paths. Where two fragments meet, a constant is per site, and is to be multiplied by both coverages. The adsorbate's atoms vibrate harmonically on a rigid slab, with imaginary modes and those under 50 cm⁻¹ raised to that, which understates the entropy of what is loosely bound. They leave out the layer's own vibrations and the entropy of its arrangements.", "°C": [200, 300, 400], "forward": {"rev-vdW-DF2_zero_point_change_to_the_top_eV": -0.05, "rev-vdW-DF2_prefactor_over_the_top_at_300_°C_per_s": "8.6e+12", "log10_rate_constant_per_s": {"rev-vdW-DF2": [-3.3, -0.5, 1.6], "r²SCAN+rVV10": [-8.9, -5.1, -2.4], "optB88-vdW": [-2.5, 0.2, 2.2], "RPBE": [-6.7, -3.2, -0.8], "range": [6.4, 5.3, 4.6], "range_without_RPBE": [6.4, 5.3, 4.6]}}, "backward": {"rev-vdW-DF2_zero_point_change_to_the_top_eV": -0.04, "rev-vdW-DF2_prefactor_over_the_top_at_300_°C_per_s": "1.6e+13", "log10_rate_constant_per_s": {"rev-vdW-DF2": [-0.7, 1.8, 3.5], "r²SCAN+rVV10": [-2.2, 0.5, 2.5], "optB88-vdW": [0.0, 2.3, 4.0], "RPBE": [0.1, 2.5, 4.1], "range": [2.3, 2.0, 1.6], "range_without_RPBE": [2.2, 1.8, 1.5]}}, "from_the_gas": {"about": "Of an ideal gas that is trapped at every collision, and then either leaves or takes this step, on 15 sites a nm². It assumes a free way to where the path begins, which may be a ready hole in the layer, so the real chance may be orders of magnitude lower, as by the entrance's factor.", "collisions_per_site_and_s_at_10_Pa": [11000.0, 9600.0, 8900.0], "log10_chance_per_collision_if_the_way_in_is_free": {"rev-vdW-DF2": [-10.7, -9.9, -9.2], "r²SCAN+rVV10": [-12.8, -11.6, -10.7], "optB88-vdW": [-9.5, -8.9, -8.4], "RPBE": [-29.2, -25.1, -22.3], "range": [19.7, 16.2, 13.9], "range_without_RPBE": [3.3, 2.7, 2.3]}}}, "in_rev-vdW-DF2": {"apart": {"AlH(CH3)2*": "Al to 4 Al and 1 Ru; C to 1 Al; H to 1 Al", "AlH(CH3)*": "Al to 4 Al and 1 Ru; H to 1 Al; Al to a spectator's C", "CH3*": "C to 1 Al"}, "along_the_path": {"before": {"eV_against_the_top_on_the_structures_mesh": -1.04, "parting_Al1–C2_Å": 2.12, "bonded": "Al to 4 Al and 1 Ru; C to 1 Al; H to 1 Al"}, "top": {"eV_against_the_top_on_the_structures_mesh": 0.0, "parting_Al1–C2_Å": 3.45, "bonded": "Al to 4 Al and 1 Ru; C to 2 Al; H to 1 Al"}, "after": {"eV_against_the_top_on_the_structures_mesh": -0.05, "parting_Al1–C2_Å": 3.74, "bonded": "Al to 4 Al and 1 Ru; C to 1 Al; H to 1 Al"}}, "at_the_top": {"bonds_to_the_slab_Å": {"Al1–Ru(s)": [2.48], "Al1–Al(s)": [2.56, 2.79, 2.91, 3.02], "C2–Al(s)": [2.26, 2.27], "H10–Al(s)": [1.72]}, "own_bonds_Å": {"Al1–C6": 1.98, "Al1–H10": 1.78}, "bader_charge_e": -0.53, "bader_charges_e": {"Al1": 1.81, "C2": -0.8, "C6": -0.71}, "work_function_eV": {"the_layer_alone": 3.54, "with_it": 3.79}, "wavenumbers_cm-1": "123i 76 148 173 181 193 230 246 301 337 387 571 593 619 636 676 1156 1172 1213 1358 1390 1395 1401 1435 2831 2930 2931 3001 3010 3029", "to_the_nearest_spectators_Å": ["H3–H(l) 2.00", "H3–H(l) 2.19", "Al1–H(l) 2.85"], "structure_Å": "Al1 0.00 0.00 1.50; C2 3.39 0.59 1.80; H3 4.41 0.54 2.21; H4 3.05 -0.45 2.03; H5 2.77 1.26 2.42; C6 -0.12 -0.19 3.47; H7 0.90 -0.24 3.89; H8 -0.59 0.73 3.86; H9 -0.69 -1.05 3.84; H10 0.21 1.77 1.61; Ru(s) 0.12 -0.36 -0.95; Al(s) 0.13 1.99 -0.10; Al(s) -2.21 -0.37 -0.17; Al(s) 0.04 -2.66 0.08; Al(s) 2.44 -0.27 -0.07; Al(s) 4.19 1.66 -0.04; H(l) 4.62 2.41 2.86; H(l) 6.27 -0.52 2.67; H(l) -2.25 1.53 2.34"}}, "notes": ["Some of the clean face's values are from a cell of another width.", "In RPBE the reactant lies above the free molecule at this structure, so barriers and rates from that state mean little there."], "doubts": ["Some of these results are doubtful; see the notes after them."], "notes_on_the_results": {"doubts": ["In rev-vdW-DF2 the minimum just after the top is shallow, and lies about 1.29 eV above the products' own states. The way on from there wasn't followed, so the barrier may be too low."]}, "run_times": ["a search for a fragment's layers with the learned potential PET-MAD (302 atoms): 15,722 s on 16 vCPUs (Intel Xeon).", "anneals by molecular dynamics, and relaxations with a learned potential, and not DFT (190 atoms): 72 s on one shared H100.", "relaxations with a learned potential, and not DFT (190 atoms): 4 s on one shared H100.", "rev-vdW-DF2 relaxation of a slab in our DFT code, 5 runs (190 atoms): 545 to 1,588 s each on 16 vCPUs (AMD EPYC, Intel Xeon).", "rev-vdW-DF2 single point on a slab in our DFT code, with a search for lower electronic states, 3 runs (190 to 200 atoms): 155 to 1,295 s each on 16 vCPUs (AMD EPYC, Intel Xeon).", "a search for a fragment's poses with the learned potential PET-MAD (136 atoms): 1,390 s on 16 vCPUs (Intel Xeon).", "a search for a step's saddles with the learned potential PET-MAD, 2 runs (136 to 200 atoms): 2,145 to 8,179 s each on 16 vCPUs (AMD EPYC, Intel Xeon).", "a search for a fragment's poses among spectators with the learned potential PET-MAD (200 atoms): 3,751 s on 16 vCPUs (Intel Xeon).", "rev-vdW-DF2 search for a saddle and its ends in our DFT code, with the learned potential PET-MAD choosing the steps (200 atoms): 1,504 s on 16 vCPUs (AMD EPYC).", "r²SCAN+rVV10 single point on a slab in our DFT code, with a search for lower electronic states, 2 runs (190 to 200 atoms): 278 to 323 s each on 16 vCPUs (AMD EPYC).", "optB88-vdW single point on a slab in our DFT code, with a search for lower electronic states, 2 runs (190 to 200 atoms): 100 to 149 s each on 16 vCPUs (AMD EPYC).", "RPBE single point on a slab in our DFT code, with a search for lower electronic states, 2 runs (190 to 200 atoms): 111 to 164 s each on 16 vCPUs (AMD EPYC).", "rev-vdW-DF2 force constants of an adsorbate by finite differences in our DFT code, 2 runs (200 atoms): 969 to 2,043 s each on 16 vCPUs (AMD EPYC, Intel Xeon)."]}